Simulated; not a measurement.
{"formula": "Ba2BiAmO6", "space_group": "C2/m", "property": "relaxed structure and formation energy", "method": {"name": "r²SCAN", "program": "dft", "known_error": "On compounds of Pa to Cm in our tests, with or without rVV10, it missed over 50 measured formation enthalpies by 0.07 to 0.08 eV per atom and 147 volumes by 2.2% on average."}, "notes": ["DFT took every step of the relaxation. No distortion of lower symmetry was looked for, except any that an order of spins or orbitals brings, so the crystal may be unstable against one.", "The values with spin–orbit coupling rest on a further run, with no atom moved and the spins started along c. All the others leave it out. With Pa to Cm we haven't tested the coupling's effect on the formation energy against measurement, and it can differ much between functionals and between programs.", "The hull is built from a list of measured and predicted phases of these elements, in the same method. Most of those were relaxed by a learned potential and then loosely by DFT, which in a few left the potential's cell as it was.", "In our tests the cohesive energies of Th to Cm missed by up to 1 eV per atom.", "Without spin–orbit coupling, which lowers free atoms of Tl, Pb, Bi and Po, the cohesive energy is too high.", "The density takes Am's mass number as 243.", "A label such as O1 counts that element's sites, in the structure's order.", "Nearly all the compounds of Am from which the hull is built are copies of like elements' compounds, so a missing competing phase is likelier than usual.", "A partly filled 5f shell has several states in r²SCAN, and a calculation can end in one that is up to 0.1 eV per atom above the lowest, with another gap and another ranking of the magnetic orders. An order of the 5f electrons can distort a crystal far more here than it really does: in our tests it strained a cubic one by 3.5%. In our tests against measurement, r²SCAN bound trivalent americium too weakly, by about 0.8 eV for each Am atom, and tetravalent by 0.4. So it can make americium divalent where it really isn't.", "The moments on americium are the spins alone, without the orbital moment. In trivalent americium, the usual kind, the orbital moment cancels the spin, so americium may really have no moment.", "Americium has no stable isotope, so this crystal is radioactive.", "Its gap is called direct or indirect in the zone of the magnetic cell, which is twice as large as the crystal's primitive cell and folds its bands. r²SCAN puts the filled 5f levels of americium too high and the empty ones too low, so the real gap may be much wider than r²SCAN's, as it was by 1.5 to 2 eV in our tests of three dioxides.", "r²SCAN can choose the wrong magnetic order, or give one to a crystal that really has none."], "caution": "Some of these results are doubtful; see the notes after them.", "values": {"formation_energy_eV_per_atom": -2.547, "energy_above_hull_meV_per_atom": 0, "cohesive_energy_eV_per_atom": 5.12, "band_gap_eV": 0.97, "gap_is_direct": false, "least_direct_gap_eV": 1.07, "density_g_per_cm3": 8.15, "volume_Å3_per_atom": 16.75, "magnetic_order": "antiferromagnetic", "kind_of_order_is_decided_in_this_method": true, "net_moment_μB_per_formula_unit": 0.0, "formation_energy_with_spin_orbit_eV_per_atom": -2.552, "band_gap_with_spin_orbit_eV": 0.96, "dimensions_of_bonding": 3, "is_polar": false, "nearest_neighbours_Å": {"Am–O": 2.15, "Bi–O": 2.3, "Ba–O": 2.7}, "neighbours": {"Ba": "11 O at 2.70 to 3.39 Å [1 more O at 3.53 Å]", "Bi": "6 O at 2.30 Å [BiO₆ octahedron]", "Am": "6 O at 2.15 Å [AmO₆ octahedron]", "O1": "1 Am at 2.15 Å, 1 Bi at 2.30 Å and 3 Ba (1 at 2.70 and 2 at 3.13 Å)", "O2": "1 Am at 2.15 Å, 1 Bi at 2.30 Å and 4 Ba (2 at 2.82 to 2.83 and 2 at 3.37 to 3.39 Å)"}, "shortest_distances_of_other_pairs_Å": {"Ba–Am": 3.76, "Ba–Bi": 3.77}, "lowest_mixture_of_other_formulas": [{"formula": "BaAmO3", "space_group": "R-3c", "share_of_atoms": 0.5, "formation_energy_eV_per_atom": -3.08, "structure_is_by_analogy": true}, {"formula": "BaBiO3", "space_group": "C2/m", "share_of_atoms": 0.5, "formation_energy_eV_per_atom": -1.995, "structure_is_from": "the Materials Project"}], "energy_above_that_mixture_meV_per_atom": -10}, "structure": {"cell": {"a": 10.697, "b": 6.17, "c": 6.234, "beta": 125.48}, "sites": [["Ba", "4i", 0.2498, 0, 0.7423], ["Bi", "2a", 0, 0, 0], ["Am", "2d", 0, 0.5, 0.5], ["O", "4i", 0.2593, 0, 0.1848], ["O", "8j", 0.0418, 0.2573, 0.3011]], "relaxed_in": "r²SCAN", "before_relaxation": {"source": "a guess, made by putting other elements into another crystal's structure, with its cell estimated from like compounds, by learned potentials and a fit to DFT's volumes", "space_group": "R-3", "cell": {"a": 6.168, "c": 15.018}, "sites": [["Ba", "6c", 0, 0, 0.2489], ["Bi", "3a", 0, 0, 0], ["Am", "3b", 0, 0, 0.5], ["O", "18f", 0.016, 0.4474, 0.7472]]}}, "notes_on_the_results": {"notes": ["The crystal's relaxation began in space group R-3 with 10 atoms in the primitive cell, and didn't keep that symmetry.", "Through its 11 O, Ba shares faces with 4 Ba, 3 Bi and 3 Am, edges with 2 Ba, 1 Bi and 1 Am, and corners with 10 Ba. Through its 6 O, Bi shares faces with 6 Ba, edges with 2 Ba, and corners with 6 Am. Through its 6 O, Am shares faces with 6 Ba, edges with 2 Ba, and corners with 6 Bi.", "The formation energy is relative to bcc Ba, rhombohedral Bi, distorted double hcp Am (antiferromagnetic in r²SCAN, unlike the real metal) and O₂ molecules.", "Another structure of this formula, one built by analogy with a form of Ba₂CeBiO₆, in space group P2_1/c, is level with the crystal, and has nearly the same volume.", "The relaxed crystal is itself among the listed phases, one built by analogy with a form of Ba₂NdBiO₆.", "Spin–orbit coupling changes the gap by at most a third, and on average narrows the direct gaps by under a third of the least one, so the bands are taken not to be inverted by it."]}, "run_times": {"relaxation_and_ground_state": ["r²SCAN single point, 4 runs (10 atoms, spin-polarised): from 21 s (128 k-points, light settings) to 62 s (6×6×6 k-mesh) on 4 vCPUs (Intel Xeon), summing to 2.1 min.", "r²SCAN single point, 4 runs (20 atoms, 64 k-points, spin-polarised, light settings): 11 to 53 s each on 16 vCPUs (Intel Xeon), summing to 2.1 min.", "r²SCAN relaxation, 6 runs (spin-polarised): from 95 s (20 atoms, 60 k-points, 8 steps) to 10 min (20 atoms, 32 k-points, 23 steps) on 16 vCPUs, summing to 22 min.", "r²SCAN single point with band energies, 4 runs (20 atoms, spin-polarised): from 28 s (24 k-points, bands at 10 k-points) to 1.8 min (108 k-points, bands at 66 k-points) on 16 vCPUs, summing to 4.0 min.", "r²SCAN+SOC single point with band energies, 2 runs (20 atoms, 24 k-points): 2.4 min (bands at 10 k-points) and 44 min (with a search for the band edges over many further k-points) on 16 vCPUs (Intel Xeon).", "Together these used 20 vCPU-hours."]}}